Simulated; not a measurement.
{"series": "RuCl4* + Si* → RuCl3* + SiCl*, on the clean faces of conductors", "what_changes": "the face", "about": "These values are gathered from the members' own records, and the series may have further members that aren't given here. A pair of members is compared in the methods that have both. The methods disagree on it if two put it in opposite orders, each by more than any stated margin, and it's otherwise too close to tell if one is within that margin. Signs are counted likewise. A percentage is null where the mean size is within the margin. Agreement between methods doesn't show that they're right.", "quantities": [{"quantity": "the reaction's energy, in eV", "methods_and_checks": ["Plane-wave PAW DFT. rev-vdW-DF2 made the structures and vibrations, from starts that learned potentials proposed, and r²SCAN+rVV10, optB88-vdW and RPBE are single points on those structures. optB88-vdW is close kin to rev-vdW-DF2, so their agreement shows little, and RPBE has no dispersion, so it binds large fragments too weakly. A star marks what is adsorbed. Each fragment is alone in its cell on a clean face, where a film that grows is crowded and rough. Energies are electronic, with no zero-point energy unless they say so. Against 9 binding energies of H, O and small molecules on Ru, Rh and Ir, derived from measurements, the mean absolute error was 0.33 eV (29% of the mean size) in rev-vdW-DF2, 0.49 (43%) in r²SCAN+rVV10, 0.33 (29%) in optB88-vdW and 0.29 (25%) in RPBE. In rev-vdW-DF2, all of them were too strong. RPBE's error is mostly that of NH₃ and two alkanes, which it binds too weakly or not at all. In rev-vdW-DF2, 7 differences between them of over 0.2 eV (0.61 on average) were 25% off, and 100% had the right sign. So rev-vdW-DF2 missed our pass mark (0.2 eV and 25%, with differences under 50% off and 85% right in sign). Trends between faces are barely tested. No measured case had a halogen, a precursor or a large ligand, or was on Mo or a compound. In all 26 whole reactions that were checked against tabulated enthalpies (of metal halides, carbonyls and RuO₄), all four methods put the way from the gaseous precursor to the film too far uphill, by a mean 1.6 to 1.9 eV a molecule (47% to 57% of the mean size). Their spread doesn't show this error, and how it's shared among the steps is unknown."], "members": [{"member": "CsCl-type RuSi(110)", "rev-vdW-DF2": -0.69, "r²SCAN+rVV10": -0.79, "optB88-vdW": -0.7, "RPBE": -1.29}, {"member": "Ru(0001)", "rev-vdW-DF2": 0.29, "r²SCAN+rVV10": 0.46, "optB88-vdW": 0.27, "RPBE": -0.18}], "agreement": {"margin": 0.05, "all methods but RPBE": {"on_each_member's_sign": {"agree": 2, "disagree": 0}, "on_each_pair's_order": {"agree": 1, "disagree": 0}}, "all methods": {"on_each_member's_sign": {"agree": 1, "disagree": 1}, "on_each_pair's_order": {"agree": 1, "disagree": 0}}, "r²SCAN+rVV10 against rev-vdW-DF2": {"on_each_member's_sign": {"agree": 2, "disagree": 0}, "on_each_pair's_order": {"agree": 1, "disagree": 0}, "mean_difference": 0.035, "mean_absolute_difference_as_percent_of_the_mean_size": 27.6, "mean_absolute_difference_in_changes_between_members_as_percent_of_their_mean_size": 27.6}, "optB88-vdW against rev-vdW-DF2": {"on_each_member's_sign": {"agree": 2, "disagree": 0}, "on_each_pair's_order": {"agree": 1, "disagree": 0}, "mean_difference": -0.015, "mean_absolute_difference_as_percent_of_the_mean_size": 3.1, "mean_absolute_difference_in_changes_between_members_as_percent_of_their_mean_size": 1.0}, "RPBE against rev-vdW-DF2": {"on_each_member's_sign": {"agree": 1, "disagree": 1}, "on_each_pair's_order": {"agree": 1, "disagree": 0}, "mean_difference": -0.535, "mean_absolute_difference_as_percent_of_the_mean_size": 109.2, "mean_absolute_difference_in_changes_between_members_as_percent_of_their_mean_size": 13.3}}}, {"quantity": "the barrier, as the rise from the reactants to the highest of them, the top and the products, in eV", "methods_and_checks": ["Plane-wave PAW DFT. rev-vdW-DF2 made the structures and vibrations, from starts that learned potentials proposed, and r²SCAN+rVV10, optB88-vdW and RPBE are single points on those structures. optB88-vdW is close kin to rev-vdW-DF2, so their agreement shows little, and RPBE has no dispersion, so it binds large fragments too weakly. A star marks what is adsorbed. Each fragment is alone in its cell on a clean face, where a film that grows is crowded and rough. Energies are electronic, with no zero-point energy unless they say so. Against 15 barriers of small molecules on Ru, Rh, Ir and NiAl, derived from measurements (three are those of functionals that match molecular beams, one of them RPBE), the mean absolute error was 0.41 eV (46% of the mean size) in rev-vdW-DF2, 0.50 (55%) in r²SCAN+rVV10, 0.35 (39%) in optB88-vdW and 0.16 (18%) in RPBE. On average rev-vdW-DF2 put the 7 from the gas 0.56 eV (77%) too low, the 5 splittings on the surface 0.29 eV (31%) too low and the 3 recombinations 0.28 eV (22%) too high. In rev-vdW-DF2, 29 differences between them of over 0.2 eV (0.87 on average) were 58% off, and 86% had the right sign. So rev-vdW-DF2 missed our pass mark (0.2 eV and 25%, with differences under 50% off and 85% right in sign). RPBE met it. Trends between faces are barely tested. No measured case had a halogen, a precursor or a large ligand, or was on Mo or a silicide. In all 26 whole reactions that were checked against tabulated enthalpies (of metal halides, carbonyls and RuO₄), all four methods put the way from the gaseous precursor to the film too far uphill, by a mean 1.6 to 1.9 eV a molecule (47% to 57% of the mean size). Their spread doesn't show this error, and how it's shared among the steps is unknown."], "members": [{"member": "CsCl-type RuSi(110)", "rev-vdW-DF2": 0.48, "r²SCAN+rVV10": 0.46, "optB88-vdW": 0.45, "RPBE": 0.43}, {"member": "Ru(0001)", "r²SCAN+rVV10": 1.11, "RPBE": 0.94}]}]}